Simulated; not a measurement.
{"title": "On bare monoclinic HfO₂(-111), one Hf atom takes 3 acac", "sort": "removal by an acid", "process": "A model of a step in thermal atomic layer etching. Materials and reagents are varied systematically, so this pair needn't be a known or workable etch.", "surface": "bare monoclinic HfO₂(-111). The reacting atom is one of the top Hf atoms, chosen for its low coordination. It starts with 6 O as neighbours.", "notation": "Each energy is that of its equation's right side less the left, so it's negative where energy is released. What isn't in square brackets is a gas. acac is acetylacetonate.", "series": [{"series": "On oxides, a metal atom takes 3 acac", "what_changes": "the surface", "here": "bare monoclinic HfO₂(-111)"}, {"series": "On bare monoclinic HfO₂(-111), one Hf atom takes 3 of an anionic ligand", "what_changes": "the ligand", "here": "acac"}, {"series": "On bare monoclinic HfO₂(-111), one Hf atom takes one acac after another", "what_changes": "their number", "here": 3}], "method": {"slab": "The slab was cut from the bulk crystal, with 3 trilayers, of which the lowest is held. Its back is bare and relaxed. For this record DFT relaxed all but the 36 held atoms of the slab's 108 (Hf₃₆O₇₂), in a periodic cell of 11.87 by 12.09 Å at 114° (1.31 nm²) that is 27.5 Å high.", "dft": "Plane-wave PAW DFT in our DFT code, with a cutoff of 570 eV (around which the plane waves fade out), the Γ point alone, Gaussian smearing of 0.02 eV and a dipole correction. Each gas is one molecule in a box, at the same cutoff. Structures were converged on r²SCAN+rVV10's own forces, to 0.03 eV/Å unless a doubt says otherwise, by our optimiser, in which a learned potential only chooses the next point. Each energy is then a single point with a search for lower electronic states, magnetic ones included. The values in HSE06-D3(BJ), rev-vdW-DF2, RPBE and ωB97M-V are such single points on r²SCAN+rVV10's structures, and not those methods' own minima or saddles. RPBE has no dispersion term, so can put a state that dispersion binds, as it does a large adsorbed molecule, far too high.", "search": "Each changed surface was searched with the potential PET-MAD-S 1.6, learned from r²SCAN without spin, with D3(BJ) added, in 672 to 720 relaxations from random starts, short hot dynamics, ligands placed anew, hops of anions and hops of protons. Only forms in which every ligand is whole and bonded to the reacting atom, and no other metal atom has moved by over 1.6 Å, were counted. Those counts include a deeper search, from new starts and with more moves of anions, for the surface with 2 acac on its Hf atom and 2 H on its O atoms and the surface with 3 acac on its Hf atom and 3 H on its O atoms. For the surface with 2 acac on its Hf atom and 2 H on its O atoms, DFT also relaxed a form that was found from another start, or on the matching slab of Zr. More starts were then made from these states' forms and their relatives' (with other ligands, or more or fewer, on this slab or a like one), and most were first relaxed and ranked with a second learned potential. Such a start led DFT to the given form of [the surface with 3 acac on its Hf atom and 3 H on its O atoms]. This record's counts and times leave out that ranking, and the starts that weren't kept. Molecules' shapes and spins were searched with the learned potential OrbMol-v2. DFT relaxed the lowest one or few of each, and its own lowest is given. A lower form may exist."}, "known_errors": ["This sort missed our check against whether acetylacetone etches oxide powders continuously, a little or not at all, which tests only an order. Over 9 cases, the energy of an atom's whole removal from one flat face in r²SCAN+rVV10 put 7 of 20 like pairs (35%) in the measured order, where the mark was 75% and chance gives 50%. So these energies alone don't tell which oxides an acid etches. No other acid was tested. Split afterwards, 4 of 6 pairs of one valence were right, but only 3 of the other 14. The likely reason is that these energies lack the entropy of the gas that is used up, and so favour a metal that takes more ligands.", "A search with twice the effort and another seed led DFT to a form of one of the changed surfaces over 0.1 eV lower in 11 of 46 repeated cases (by up to 1.33 eV). Those repeats were made without any deeper search. On halides, slabs with 1.5 to 2.1 times the atoms changed 12 cases' energies by 0.076 eV on average (2.1% of their mean size), and by at most 0.22. VASP, on the same structures and where it found the same total moments, changed 26 cases' energies by 0.035 eV on average (1.3% of their mean size), and by at most 0.18. A finer k-mesh changed 24 cases' energies by 0.007 eV on average (0.2% of their mean size), and by at most 0.08.", "With two or more ligands on the atom, one search alone can miss a far lower form. ", "Molecules and crystals passed our check of the changes between like cases, against measured or tabulated enthalpies, which include the vibrations that these energies lack. r²SCAN+rVV10's mean errors, with their shares of the enthalpies' mean size, were 0.17 eV (5%) for 19 sublimations of halides, 0.10 eV (9%) for 13 gaseous dimers and adducts, 0.31 eV (33%) for 9 gas reactions that each exchange two to four F for Cl (half of it from InF₃ alone) and 0.33 eV (35%) for 4 reactions that form gaseous acetylacetonates. In the first two groups its values mostly lie above the enthalpies. On r²SCAN+rVV10's structures the four shares were 4, 8, 50 and 52% in HSE06-D3(BJ); 11, 10, 39 and 46% in rev-vdW-DF2; 43, 42, 41 and 53% in RPBE; 4, 5, 35 and 24% in ωB97M-V.", "Energies are electronic ones, extrapolated to no smearing, with no zero-point, thermal or entropy terms and no spin–orbit coupling. They hold for this slab and coverage, and the slab's size wasn't varied for this case.", "These are differences between minima. No barrier was calculated, nor any decomposition of the ligands, and each gas is the one written molecule, though some would condense or form larger ones."], "doubts": ["Some of these results are doubtful; see the notes after them."], "values": [{"quantity": "energy to take up the last ligand from its acid", "definition": "[the surface with 2 acac on its Hf atom and 2 H on its O atoms] + Hacac → [the surface with 3 acac on its Hf atom and 3 H on its O atoms]", "eV": {"r²SCAN+rVV10": -0.52, "HSE06-D3(BJ)": -0.35, "rev-vdW-DF2": -0.31, "RPBE": 1.07, "ωB97M-V": -0.58}, "agreement": "The 4 methods with dispersion agree on the sign, and span 0.27 eV, or 52% of r²SCAN+rVV10's value. RPBE, without dispersion, has the opposite sign to r²SCAN+rVV10."}], "notes": ["In the search for the surface with 2 acac on its Hf atom and 2 H on its O atoms, the learned potential met a form 0.22 eV below the given one, in which a ligand was no longer bonded to the reacting atom, and which DFT didn't calculate. That form was passed over, so the state may be metastable.", "With 2 acac, 1 of the surface's own O has changed site. That state's energy includes this, on which the methods can differ much.", "In the search for the surface with 3 acac on its Hf atom and 3 H on its O atoms, the learned potential met a form 1.54 eV below the given one, in which a ligand was no longer bonded to the reacting atom, and which DFT didn't calculate. That form was passed over, so the state may be metastable.", "With 3 acac, 1 proton lies under the surface, and no way there was calculated. So that state's energy isn't that of binding on top."], "states": {"about": "All of these are r²SCAN+rVV10's, unless a key names another method. An atom's number is its place in the cell, and a bonded neighbour is any atom within about 1.3 times the sum of the covalent radii. A slab's gap and edges are those of the whole thin slab at its k-points, surface states and underside included, so they aren't the material's own. The dipole is the whole cell's, and is positive where its positive end is on top. Numbers differ from state to state. Positions are those of the reacting atom, its ligands and their bonded neighbours, or of the atoms around a vacancy, with the vacuum along +z.", "each": [{"state": "the starting surface", "formula": "Hf₃₆O₇₂", "bonded_neighbours_Å": {"Hf99": "O106 1.97, O75 1.99, O96 2.11, O78 2.24, O102 2.26, O105 2.26"}, "bonds_that_tie_it_to_the_surface_Å": {"Hf99": [1.97, 1.99, 2.11, 2.24, 2.26, 2.26]}, "bader_charges_e": {"Hf99": 2.69}, "gap_eV": {"r²SCAN+rVV10": 4.56, "HSE06-D3(BJ)": 5.67}, "band_edges_from_the_vacuum_eV": {"r²SCAN+rVV10": {"highest_filled": -6.86, "lowest_empty": -2.3}, "HSE06-D3(BJ)": {"highest_filled": -7.54, "lowest_empty": -1.87}}, "dipole_e_Å": 0.0, "positions_Å": "O75 -0.26 2.71 12.28; O78 -3.05 3.57 12.62; O96 0.09 5.15 13.83; Hf99 -1.19 3.47 13.87; O102 -2.40 1.60 14.22; O105 -2.34 5.36 14.33; O106 0.33 2.60 14.77"}, {"state": "the surface with 2 acac on its Hf atom and 2 H on its O atoms", "formula": "Hf₃₆C₁₀H₁₆O₇₆", "other_starts_relaxed_by_dft_lie_higher_by_eV": [0.23, 0.25, 0.27, 0.3], "bonded_neighbours_Å": {"Hf99": "O96 2.05, O75 2.10, O78 2.11, O115 2.13, O102 2.20, O105 2.23, O129 2.33", "H137": "O108 0.99", "H138": "O106 0.96"}, "bonds_that_tie_it_to_the_surface_Å": {"Hf99": [2.05, 2.1, 2.11, 2.2, 2.23]}, "ligands'_bonds_to_metal_atoms_Å": ["acac: O109–Hf89 2.11, O115–Hf99 2.13", "acac: O123–Hf88 2.13, O129–Hf82 2.21, O129–Hf99 2.33"], "rise_from_its_starting_place_Å": 0.06, "bader_charges_e": {"Hf99": 2.76, "O109": -1.27, "O115": -1.27, "O123": -1.27, "O129": -1.31, "sum over the ligands": -1.43}, "gap_eV": {"r²SCAN+rVV10": 3.01, "HSE06-D3(BJ)": 4.06}, "dipole_e_Å": 1.01}, {"state": "the surface with 3 acac on its Hf atom and 3 H on its O atoms", "formula": "Hf₃₆C₁₅H₂₄O₇₈", "other_starts_relaxed_by_dft_lie_higher_by_eV": [0.19, 0.56, 1.34, 1.43, 1.5, 1.52], "bonded_neighbours_Å": {"Hf99": "O106 1.96, O96 1.99, O140 2.13, O112 2.16, O105 2.23, O146 2.32, O126 2.45", "H109": "O102 0.98", "H110": "O108 0.97", "H111": "O75 0.97"}, "bonds_that_tie_it_to_the_surface_Å": {"Hf99": [1.96, 1.99, 2.23]}, "ligands'_bonds_to_metal_atoms_Å": ["acac: O112–Hf99 2.16, O118–Hf89 2.11", "acac: O126–Hf88 2.26, O126–Hf99 2.45, O132–Hf83 2.69, O132–Hf88 2.28", "acac: O140–Hf99 2.13, O146–Hf93 2.46, O146–Hf99 2.32"], "rise_from_its_starting_place_Å": 1.52, "bader_charges_e": {"Hf99": 2.72, "O112": -1.25, "O118": -1.26, "O126": -1.29, "O132": -1.26, "O140": -1.26, "O146": -1.28, "sum over the ligands": -2.24}, "gap_eV": {"r²SCAN+rVV10": 2.77, "HSE06-D3(BJ)": 3.81}, "band_edges_from_the_vacuum_eV": {"r²SCAN+rVV10": {"highest_filled": -4.94, "lowest_empty": -2.16}, "HSE06-D3(BJ)": {"highest_filled": -5.59, "lowest_empty": -1.78}}, "dipole_e_Å": 1.4, "positions_Å": "O75 -0.29 2.62 12.28; Hf83 2.09 9.14 13.36; Hf88 2.04 5.75 13.54; Hf89 -4.23 2.00 13.50; Hf93 -1.13 7.02 13.59; O96 0.07 5.27 13.77; Hf99 -0.66 4.38 15.39; O102 -2.21 1.33 14.21; O105 -2.31 5.48 14.38; O106 0.10 2.66 14.84; O108 -5.23 6.24 14.91; H109 -1.46 1.85 14.58; H110 -5.54 5.44 15.35; H111 -1.12 2.97 12.66; O112 -2.52 3.67 16.24; C113 -3.48 4.11 16.95; C114 -3.36 5.49 17.53; C115 -4.64 3.37 17.23; C116 -4.97 2.16 16.62; C117 -6.09 1.32 17.15; O118 -4.37 1.74 15.59; H119 -2.50 5.56 18.18; H120 -4.26 5.78 18.07; H121 -3.21 6.19 16.70; H122 -5.29 3.75 18.00; H123 -6.43 1.63 18.13; H124 -5.77 0.28 17.16; H125 -6.93 1.36 16.45; O126 1.76 4.72 15.53; C127 2.52 4.74 16.57; C128 2.73 3.44 17.26; C129 3.08 5.92 17.05; C130 2.84 7.15 16.42; C131 3.11 8.44 17.13; O132 2.40 7.23 15.23; H133 3.37 3.53 18.14; H134 3.17 2.75 16.54; H135 1.77 3.00 17.53; H136 3.59 5.91 18.00; H137 4.10 8.81 16.84; H138 3.09 8.31 18.22; H139 2.40 9.19 16.80; O140 -0.20 4.38 17.48; C141 -0.01 5.22 18.41; C142 0.33 4.63 19.75; C143 -0.12 6.60 18.27; C144 -0.44 7.25 17.07; C145 -0.62 8.72 17.08; O146 -0.58 6.63 15.96; H147 -0.43 3.89 20.02; H148 0.41 5.38 20.53; H149 1.28 4.09 19.68; H150 0.03 7.21 19.14; H151 -0.47 9.14 18.07; H152 -1.63 8.96 16.72; H153 0.06 9.18 16.35"}, {"state": "Hacac", "formula": "C₅H₈O₂", "bonded_neighbours_Å": {"H1": "O8 1.03"}, "bader_charges_e": {"H1": 0.65, "O8": -1.2}}]}, "notes_on_the_results": {"doubts": ["In the surface with 2 acac on its Hf atom and 2 H on its O atoms the ligands come within 2.7 Å of their periodic images, so its energy is that of a crowded layer.", "In the surface with 3 acac on its Hf atom and 3 H on its O atoms the ligands come within 2.2 Å of their periodic images, so its energy is that of a crowded layer."]}, "run_times": ["r²SCAN+rVV10 relaxation in our DFT code, with the learned potential PET-MAD choosing the steps, 13 runs (108 to 153 atoms): 40 to 337 s each on 16 vCPUs (AMD EPYC, Intel Xeon, Intel Xeon 6975P-C).", "r²SCAN+rVV10 single point in our DFT code, with a search for lower electronic states, 13 runs (108 to 153 atoms): 88 to 425 s each on 16 vCPUs (AMD EPYC, AMD EPYC 9755, Intel Xeon, Intel Xeon 6975P-C, Intel Xeon Platinum 8488C).", "search for low forms with the learned potential PET-MAD and D3(BJ), 5 runs (111 to 153 atoms): 1,664 to 5,119 s each on 16 vCPUs (AMD EPYC, Intel Xeon).", "search for low forms with the learned potential PET-MAD and D3(BJ), 3 runs (108 to 138 atoms): 1,807 to 2,810 s each on 32 vCPUs (AMD EPYC).", "rev-vdW-DF2 single point in our DFT code, with a search for lower electronic states, 3 runs (108 to 153 atoms): 42 to 133 s each on 16 vCPUs (AMD EPYC, AMD EPYC 9755).", "RPBE single point in our DFT code, with a search for lower electronic states, 3 runs (108 to 153 atoms): 43 to 151 s each on 16 vCPUs (AMD EPYC, AMD EPYC 9755).", "HSE06-D3(BJ) single point in our DFT code, with a search for lower electronic states (108 atoms): 19 s on one H200.", "ωB97M-V single point in our DFT code, with a search for lower electronic states (108 atoms): 45 s on one H200.", "HSE06-D3(BJ) single point in our DFT code, with a search for lower electronic states (138 atoms): 1,580 s on 16 vCPUs (Intel Xeon).", "ωB97M-V single point in our DFT code, with a search for lower electronic states (138 atoms): 2,670 s on 16 vCPUs (Intel Xeon).", "HSE06-D3(BJ) single point in our DFT code, with a search for lower electronic states (153 atoms): 23 s on one H100.", "ωB97M-V single point in our DFT code, with a search for lower electronic states (153 atoms): 55 s on one H100.", "search for a molecule's low forms with the learned potential OrbMol-v2 (15 atoms): 105 s on 8 vCPUs (AMD EPYC).", "r²SCAN+rVV10 relaxation of a molecule in our DFT code, with the learned potential OrbMol-v2 choosing the steps (15 atoms): 28 s on 16 vCPUs (AMD EPYC).", "r²SCAN+rVV10 single point of a molecule in our DFT code, with a search for lower electronic states (15 atoms): 48 s on 8 vCPUs (AMD EPYC).", "rev-vdW-DF2 single point of a molecule in our DFT code, with a search for lower electronic states (15 atoms): 30 s on 8 vCPUs (AMD EPYC).", "RPBE single point of a molecule in our DFT code, with a search for lower electronic states (15 atoms): 18 s on 8 vCPUs (AMD EPYC).", "HSE06-D3(BJ) single point of a molecule in our DFT code, with a search for lower electronic states (15 atoms): 13 s on one H200.", "ωB97M-V single point of a molecule in our DFT code, with a search for lower electronic states (15 atoms): 21 s on one H200."]}